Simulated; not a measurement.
{"formula": "Ca2LaZn2In2", "space_group": "R-3m", "property": "optical response and colour of a metal", "method": {"name": "r²SCAN", "program": "dft", "known_error": "In our tests on 21 metals, its reflectance near 633 nm missed the measured one by 4 percentage points in the median, but by 19 to 28 in copper, TiN and AuAl₂, and in an earlier test by 38 in VN."}, "notes": ["The spectrum is that of independent particles, without local fields or spin–orbit coupling. The free electrons' damping isn't calculated, but taken as 0.1 eV. The transitions between bands are smeared by 0.1 eV, and their lifetimes, which would smooth peaks and dips, are left out.", "A reflectance is a flat surface's at normal incidence, and the colour is that of its mirror reflection in daylight. They and ε are means over polarisations. The film is free-standing and has that mean ε, and the sunlight is AM1.5G. The sphere is far smaller than the wavelength, and a value for a range is a mean over photon energy. The dip is the lowest clear local minimum from 390 to 750 nm, and its place is only rough.", "r²SCAN misplaces the f levels of La, so the transitions from or to them are unreliable.", "The lowest plasmon is taken as the first energy at which ε₁ rises through zero with an ε₂ under 2, or under 5 if that zero is sharp. The strongest peak of energy loss can lie far higher. Over 8 eV ε₁ often grazes zero, so the plasmon can be many eV wide, and another zero could have counted. Its energy hasn't been tested against measurement."], "values": {"unscreened_plasma_energy_of_free_electrons_eV": 2.69, "least_unscreened_plasma_energy_over_polarisations_eV": 2.35, "polarisation_of_plasmon_and_onset": "across c", "lowest_plasmon_eV": 11.18, "interband_onset_eV": null, "reflectance_percent": {"450 nm": 44, "550 nm": 51, "633 nm": 57, "650 nm": 58}, "permittivity_at_633_nm": {"ε1": -5.1, "ε2": 17}, "dip_in_reflectance": {"wavelength_nm": 420, "reflectance_percent": 41}, "interband_ε2": {"0.5 eV": 29, "0.75 eV": 31, "1 eV": 27, "1.25 eV": 29, "1.5 eV": 27, "2 eV": 16, "3 eV": 11, "5 eV": 5.8}, "plasmonic_quality_−ε1/ε2_at_633_nm": 0.3, "colour_CIELAB": {"L*": 77, "a*": 0, "b*": 7, "C*": 7}, "sunlight_absorbed_by_an_opaque_piece_percent": 46, "daylight_through_a_10_nm_film_percent": 31, "width_of_hyperbolic_range_eV": 0.0, "absorption_of_a_small_sphere_in_water_um2_per_um3": {"400 to 700 nm": 21, "700 to 1350 nm": 5.0}, "mean_interband_ε2_from_800_to_2500_nm": 29}, "structure": {"cell": {"a": 4.733, "c": 29.752}, "sites": [["Ca", "6c", 0, 0, 0.1266], ["La", "3a", 0, 0, 0], ["Zn", "6c", 0, 0, 0.3988], ["In", "6c", 0, 0, 0.2609]], "relaxed_in": "r²SCAN", "starting_structure": "a calculated one from the Alexandria database"}, "ground_state": {"method": "r²SCAN", "program": "dft", "energy_above_hull_meV_per_atom": 63, "magnetic_order": "none"}, "notes_on_the_results": {"notes": ["The free electrons' plasma energy is 2.69 eV (2.9 across c and 2.4 along c). The plasmon is given for light polarised across c, where the crystal conducts best. That polarisation's ε₁ first rises through zero at 0.46 eV, but with an ε₂ of 38 that is too damped to count as a plasmon. The lowest zero that is sharp, or has little loss, is the plasmon at 11.18 eV.", "Up to 8 eV, the mean ε₂ of the transitions between bands has a local peak of 33 at 0.8 eV. For light polarised across c, the ε₂ of the transitions between bands is already over 1 at 0.3 eV, the lowest energy that is looked at, so no onset is given. A clear window, in which it stays under 1 just above the plasmon, is looked for only where the plasmon lies under 5 eV.", "At 633 nm, depending on the polarisation, it reflects 59% across c and 53% along c, a contrast of 6 points.", "The absorption of a small sphere of it in water has no strong, clear peak between 0.5 and 5 eV, but rises to 88 μm² per μm³ by 5 eV. The sphere's plasmon needs ε₁ near −3.5 and a small ε₂.", "From 1.43 eV to 1.72 eV, ε₁ is negative for one polarisation and positive for another, and that is the widest of several such stretches. But to count as hyperbolic it has to be larger in size than ε₂ in both, and no such range is 0.05 eV wide. Within that stretch it comes nearest at 1.64 eV, where ε is 1.7 + 24i across c and −4.7 + 21i along c."]}, "run_times": {"this_property": ["r²SCAN single point with independent-particle optics (7 atoms, 392 k-points, 117 bands, k·p interpolation between the k-points): 65 s on 4 vCPUs (AMD EPYC)."]}}